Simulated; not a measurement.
{"property": "migration barrier of a dopant or an impurity", "host": "WS2", "host_structure": "bulk 2H", "guest": "Zr", "defect": "interstitial Zr", "charge": 3, "unpaired_electrons": 1, "choice_of_charge": "A rough first look in r²SCAN tried the charges +4, +3, +2, +1 and 0. This one was taken as the lowest of those over part of the gap. It needn't be the stable one at a given Fermi level.", "definition": "The highest point of the lowest path that was found on which the guest can travel without end in at least one direction, counted from the defect's lowest form (a form is a relaxed local minimum), at a fixed charge and spin. As for diffusion in equilibrium, the path needn't pass through that form, though a guest that starts there has to get out of it first. The guest may take a host atom's site while that atom stays beside it (within 3.3 Å for the lowest form, unless the path has a lower one, and about 4.7 Å on the way, or 0.3 Å more in the larger cell). It leaves out the energy to form the defect, and any trapping at others.", "method": "Plane-wave PAW DFT in our DFT code, on the host's measured lattice (Schutte et al., 1987, doi:10.1016/0022-4596(87)90057-0), with the supercell fixed and all atoms free, but for one far atom in each layer, whose two coordinates along the layer were fixed to keep the layers in register. Forms were relaxed from many starts and joined by climbing-image elastic bands, in r²SCAN at 420 eV, in 72 sites with one mean-value k-point. The search then went on from its low forms and hops in 192 sites with one mean-value k-point. In all it took 51 relaxations and 19 bands in r²SCAN. r²SCAN's barrier is from single points on the deciding structures, at 520 eV with 2×2×2 k-points. HSE06's adds to each of those the change from r²SCAN to HSE06 in the 72-site cell, where both relaxed the forms and the bands. HSE06 had no search of its own. The number of unpaired electrons was held, and a path on which it changes could be lower. A charged cell has a uniform background, and no correction, which would nearly cancel in a barrier. There is no zero-point, thermal, spin–orbit or added dispersion term.", "known_errors": "Against measured barriers of interstitials, r²SCAN missed 13 in covalent semiconductors, mostly silicon, by 0.11 eV on average (at worst 0.75 too low); 5 of H, Li and He in TiO₂, SnO₂ and In₂O₃ by 0.42 eV on average (at worst 1.15 too low); and 10 loosely measured ones, most in nitrides, by 0.43 eV on average (at worst 1.15 too low). HSE06 did about as well. None was of a halogen or in HfO₂, ZrO₂ or Al₂O₃, and a measured barrier can include trapping or be along a harder direction. The search can miss a lower form or path. A second one, with other random starts and twice the effort, moved 3 of 97 barriers by over 0.1 eV. VASP, on the same structures, came within 0.02 eV of 18 r²SCAN barriers of closed-shell defects in hosts with a gap, on average, and 0.11 at worst.", "doubts": ["Some of these results are doubtful; see the notes after them."], "migration_barrier_eV": {"r2SCAN": null, "HSE06": null}, "why_null": {"r2SCAN": "In r²SCAN, at the saddle, holes have spread into the host's valence band, so the defect doesn't hold this charge there.", "HSE06": "In r²SCAN, at the saddle, holes have spread into the host's valence band, so the defect doesn't hold this charge there."}, "path": {"about": "Structures and energies here are r²SCAN's as relaxed, before the final single points, and energies count from form A. A letter stands for all of a form's copies by symmetry, and a hop may be taken either way. Up to five of the lowest forms are listed, with those on the path. Other atoms than those named may lie well off their sites.", "forms": {"A": {"r2SCAN_energy_eV": 0.0, "is": "Zr between the sites. Nearest to the guest are 6 S at 2.50 to 2.51 Å."}, "B": {"r2SCAN_energy_eV": 7.32, "is": "Zr 0.7 Å from a site of W, with a displaced W atom 2.4 Å from it. Nearest to the guest are 2 S at 2.35 Å, 1 W at 2.37 Å, 2 W at 2.75 to 2.77 Å and 4 S at 2.79 to 2.82 Å."}}, "hops": [{"hop": 1, "between": ["A", "A"], "largest_moves": "Zr by 3.2 Å", "r2SCAN_energies_along_it_eV": [0.01, 0.06, 0.59, 1.23, 1.23, 0.58, 0.11, 0.0], "is_the_highest": true, "its_moments_or_occupations_change_on_the_way": true}], "a_sequence_of_hops_that_repeats": [1], "at_the_highest_saddle": "Nearest to the guest are 2 S at 2.32 to 2.34 Å and 2 S at 2.62 to 2.63 Å."}, "r2SCAN_as_relaxed_by_sites_in_the_supercell_eV": {"72": 1.52, "192": 1.23, "72, for the larger cell's form and saddle": 1.53}, "structures": {"about": "The cells are the host's measured ones. The atoms are those within 4.5 Å of the guest, in Å from it, as r²SCAN relaxed them. The saddle needn't lie beside the lowest form.", "space_group": "P6_3/mmc (194)", "conventional_cell_ang": [[3.153, 0.0, 0.0], [-1.577, 2.731, 0.0], [0.0, 0.0, 12.323]], "supercell_ang": [[12.612, 0.0, 0.0], [-6.306, 10.922, 0.0], [0.0, 0.0, 24.646]], "lowest_form": ["Zr 0.00 0.00 0.00", "S 1.65 0.95 -1.61", "S -1.65 -0.95 1.61", "S -0.06 -1.89 -1.64", "S 1.67 -0.89 1.64", "S -1.67 0.89 -1.64", "S 0.06 1.89 1.64", "W -0.01 1.82 -3.15", "W 0.01 -1.82 3.15", "W 1.57 -0.92 -3.15", "W -1.57 0.92 3.15", "W -1.62 -0.94 -3.21", "W 1.62 0.94 3.21", "S 3.15 -1.83 -1.58", "S -0.01 3.64 -1.58", "S 0.01 -3.64 1.58", "S -3.15 1.83 1.58", "S 3.17 1.83 1.60", "S -3.17 -1.83 -1.60"], "highest_saddle": ["Zr 0.00 0.00 0.00", "S -0.39 1.26 -1.91", "S -0.37 -1.28 1.92", "S 1.26 1.63 1.62", "S 1.25 -1.67 -1.59", "S -1.85 1.61 1.58", "S -1.86 -1.64 -1.56", "W -0.32 -0.77 -3.22", "W -0.32 0.74 3.24", "S 2.77 1.02 -1.64", "S 2.79 -1.06 1.68", "S -3.46 1.04 -1.64", "S -3.46 -1.07 1.66", "W 1.29 1.99 -3.32", "W 1.31 -2.01 3.34", "S 1.24 3.74 -1.66", "S 1.25 -3.77 1.68", "W 2.83 -0.81 -3.18", "W 2.84 0.77 3.21", "W -2.00 1.99 -3.33", "W -1.99 -2.02 3.34"]}, "notes_on_the_results": {"doubts": ["r²SCAN's barrier changed by -0.30 eV from the smaller supercell to the larger, so it may not be converged in the cell's size. The larger has twice as many layers but is only 15% wider, so the guest is hardly more dilute along them.", "The lowest form's or the saddle's largest moves, in the smaller cell and then in HSE06, add up to over 0.8 Å, so HSE06's value is less sure."]}, "warnings_in_any_run_including_those_set_aside": {"cutoff_below_recommended": "The cutoff of 420 eV is below the recommended 500 eV.", "changed_orbitals": "An atom's p, d or f electrons moved to other orbitals or atoms between two SCF runs.", "changed_spin": "The magnetic moment of an atom or the cell changed by 0.1 Bohr magnetons between two SCF runs.", "lost_moment": "An atom or the cell lost its initial magnetic moment.", "neb_electronic_states": "The barrier may be based on energies from two different electronic states.", "neb_end_point": "The last end point has a residual force of 0.231 eV/Å, so the barrier from this end point is underestimated."}, "run_times": ["a first look at one charge, with several r²SCAN relaxations side by side, in our DFT code (73 atoms): 676 s on 16 vCPUs (AMD EPYC).", "a stretch of the search, which is many r²SCAN relaxations and elastic bands, in our DFT code, 2 runs (73 atoms): 2,473 to 6,683 s each on 16 vCPUs (AMD EPYC).", "r²SCAN single point, in our DFT code, 2 runs (73 atoms): 19 to 34 s each on 16 vCPUs (AMD EPYC).", "a stretch of the search, which is many r²SCAN relaxations and elastic bands, in our DFT code, 2 runs (193 atoms): 2,392 to 8,476 s each on 32 vCPUs (AMD EPYC).", "r²SCAN single point, at the higher cutoff and on the finer mesh, in our DFT code, 2 runs (193 atoms): 824 to 934 s each on 16 vCPUs (AMD EPYC).", "relaxations in r²SCAN and then in HSE06, in our DFT code (73 atoms): 296 s on 16 vCPUs (AMD EPYC).", "elastic bands in r²SCAN and then in HSE06, with their ends' relaxations, in our DFT code (73 atoms): 4,326 s on 16 vCPUs (AMD EPYC).", "HSE06 single point, in our DFT code (73 atoms): 274 s on 16 vCPUs (AMD EPYC)."]}